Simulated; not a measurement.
{"formula": "HfTi4Ru5", "space_group": "P4/mmm", "property": "orbital make-up of the electronic states", "method": {"name": "r²SCAN, with Löwdin's projections of the states", "program": "our DFT code", "known_error": "In our tests on 61 crystals, our DFT code and VASP agreed within 0.05 eV on a centre and 1 point on a share nine times in ten, but another choice of orbitals often changes a share by 10 to 60% of itself, and typically moves a centre by 0.1 eV, or by 0.3 for an early metal's d and 0.7 for a metal's p."}, "notes": ["Our DFT code projects the states on free atoms' orbitals, made orthogonal by Löwdin's method, and our own script averages over energy, so counts and shares are approximate.", "A shell's centre is the mean energy of the middle 80% of its filled states, over all its element's atoms, and its marks are the means around their 10% and 90% points. Its count includes its share of the bonds, so a formally empty shell has one too.", "Energies are from the Fermi level, and states are counted down to −12 eV, or −17 for Hf 5d and Ti 3d. A shell may have gaps between its marks, so its centre is a mean and needn't be a level. Weight in a distant band can pull a mark far out, and the centre too.", "Densities of states are of both spins, and are converged to about 5%, except beside narrow peaks and in dips. Those at the Fermi level are averaged over about 0.1 eV, so beside a steep edge they take in its tail.", "The rest of the states lies in shells that aren't named, such as most elements' outer s, or in no orbital, as between the atoms. Most metals' empty p shells aren't projected on, so their neighbours' counts and shares take in part of that weight.", "These states are calculated without spin–orbit coupling, which would split Hf 5d."], "values": {"filled_shells": {"Hf 5d": {"electrons_per_atom": 2.9, "centre_eV": -3.17, "lower_mark_eV": -4.9, "upper_mark_eV": -1.1}, "Ti 3d": {"electrons_per_atom": 2.7, "centre_eV": -2.73, "lower_mark_eV": -4.5, "upper_mark_eV": -1.0}, "Ru 4d": {"electrons_per_atom": 7.4, "centre_eV": -3.0, "lower_mark_eV": -4.6, "upper_mark_eV": -1.5}}, "states_at_the_fermi_level_per_eV_per_atom": 0.22, "mean_states_per_eV_per_atom_in_ranges_from_the_fermi_level": {"−1.5 to 0 eV": 0.51, "−0.3 to 0 eV": 0.22, "0 to 0.3 eV": 0.22, "0 to 1.5 eV": 1.21}, "shares_at_the_fermi_level_percent": {"Ti 3d": 46, "Ru 4d": 23, "Hf 5d": 9, "the rest": 22}, "states_at_the_fermi_level_per_eV_per_atom_of_its_element": {"Hf 5d": 0.19, "Ti 3d": 0.25, "Ru 4d": 0.1}}, "structure": {"cell": {"a": 3.099, "c": 15.523}, "sites": [["Hf", "1a", 0, 0, 0], ["Ti", "2g", 0, 0, 0.2054], ["Ti", "2g", 0, 0, 0.4018], ["Ru", "1d", 0.5, 0.5, 0.5], ["Ru", "2h", 0.5, 0.5, 0.1078], ["Ru", "2h", 0.5, 0.5, 0.3036]], "relaxed_in": "r²SCAN", "starting_structure": "a calculated one from the Alexandria database"}, "ground_state": {"method": "r²SCAN", "program": "our DFT code", "energy_above_hull_meV_per_atom": 20, "magnetic_order": "none"}, "notes_on_the_results": {"notes": ["Within 1.5 eV of the Fermi level the density of states, per eV and atom and averaged over about 0.1 eV, is highest (2.26) at +1.05 eV. Within 1.5 eV of the Fermi level it is lowest (0.21) at −0.05 eV."]}, "run_times": {"this_property": ["Our DFT code, r²SCAN single point with density of states (10 atoms, 363 k-points, 2,205-point k-mesh for the density of states): 15 s on 16 vCPUs (AMD EPYC)."]}}